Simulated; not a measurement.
{"formula": "Y5CSe4", "space_group": "I4/mmm", "property": "optical response and colour of a metal", "method": {"name": "r²SCAN", "program": "dft", "known_error": "In our tests on 21 metals, its reflectance near 633 nm missed the measured one by 4 percentage points in the median, but by 19 to 28 in copper, TiN and AuAl₂, and in an earlier test by 38 in VN."}, "notes": ["The spectrum is that of independent particles, without local fields or spin–orbit coupling. The free electrons' damping isn't calculated, but taken as 0.1 eV. The transitions between bands are smeared by 0.1 eV, and their lifetimes, which would smooth peaks and dips, are left out.", "A reflectance is a flat surface's at normal incidence, and the colour is that of its mirror reflection in daylight. They and ε are means over polarisations. The film is free-standing and has that mean ε, and the sunlight is AM1.5G. The sphere is far smaller than the wavelength, and a value for a range is a mean over photon energy. The dip is the lowest clear local minimum from 390 to 750 nm, and its place is only rough.", "The lowest plasmon is taken as the first energy at which ε₁ rises through zero with an ε₂ under 2, or under 5 if that zero is sharp. The strongest peak of energy loss can lie far higher. Over 8 eV ε₁ often grazes zero, so the plasmon can be many eV wide, and another zero could have counted. Its energy hasn't been tested against measurement."], "values": {"unscreened_plasma_energy_of_free_electrons_eV": 3.97, "least_unscreened_plasma_energy_over_polarisations_eV": 1.85, "polarisation_of_plasmon_and_onset": "across c", "lowest_plasmon_eV": 16.89, "interband_onset_eV": null, "reflectance_percent": {"450 nm": 21, "550 nm": 27, "633 nm": 28, "650 nm": 30}, "permittivity_at_633_nm": {"ε1": 4.2, "ε2": 3.9}, "dip_in_reflectance": {"wavelength_nm": 390, "reflectance_percent": 19}, "interband_ε2": {"0.5 eV": 27, "0.75 eV": 16, "1 eV": 8.0, "1.25 eV": 3.8, "1.5 eV": 2.5, "2 eV": 4.0, "3 eV": 4.0, "5 eV": 6.5}, "colour_CIELAB": {"L*": 58, "a*": -1, "b*": 8, "C*": 8}, "sunlight_absorbed_by_an_opaque_piece_percent": 56, "daylight_through_a_10_nm_film_percent": 58, "width_of_hyperbolic_range_eV": 0.58, "absorption_of_a_small_sphere_in_water_um2_per_um3": {"400 to 700 nm": 19, "700 to 1350 nm": 18}, "mean_interband_ε2_from_800_to_2500_nm": 10}, "structure": {"cell": {"a": 3.979, "c": 28.646}, "sites": [["Y", "2a", 0, 0, 0], ["Y", "4e", 0, 0, 0.2056], ["Y", "4e", 0, 0, 0.4178], ["C", "2b", 0, 0, 0.5], ["Se", "4e", 0, 0, 0.1004], ["Se", "4e", 0, 0, 0.3071]], "relaxed_in": "r²SCAN", "starting_structure": "a calculated one from the Alexandria database"}, "ground_state": {"method": "r²SCAN", "program": "dft", "energy_above_hull_meV_per_atom": 83, "magnetic_order": "none"}, "notes_on_the_results": {"notes": ["The free electrons' plasma energy is 3.97 eV (4.7 across c and 1.8 along c). The plasmon is given for light polarised across c, where the crystal conducts best. That polarisation's ε₁ first rises through zero at 1.98 eV, but with an ε₂ of 2.9 that is too damped to count as a plasmon. With such a loss a zero counts only if its width is under a fifth of its energy, and this one's width is 0.67 eV. The lowest zero that is sharp, or has little loss, is the plasmon at 16.89 eV. By axis, the lowest plasmons are: none under 8 eV (a zero at 1.98 eV is too damped) across c and 1.06 eV (a zero at 0.26 eV is too damped) along c.", "Up to 8 eV, the mean ε₂ of the transitions between bands has local peaks of 26 at 0.6 eV, 5.9 at 2.3 eV and 9.5 at 6.6 eV. For light polarised across c, the ε₂ of the transitions between bands is already over 1 at 0.3 eV, the lowest energy that is looked at, so no onset is given. A clear window, in which it stays under 1 just above the plasmon, is looked for only where the plasmon lies under 5 eV.", "At 633 nm, by axis, ε is −0.16 + 2.9i across c and 13 + 5.8i along c. Depending on the polarisation, it reflects 25% across c and 35% along c, a contrast of 10 points.", "Between 0.5 and 5 eV, a small sphere of it in water absorbs with its most prominent peak at 1.67 eV, where its cross-section for each volume is 43 μm² per μm³ and ε is −3.2 + 2.8i for the polarisation that absorbs most. The sphere's plasmon needs ε₁ near −3.5 and a small ε₂.", "From 1.11 eV to 1.69 eV the crystal is hyperbolic: ε₁ is negative for one polarisation and positive for another, and in both larger in size than ε₂. The loss matters least at 1.28 eV, where ε is −12 + 5.3i across c and 4.8 + 2.2i along c. Its lower end is set by the positive ε₁, and just beyond it ε is 1.3 + 1.5i along c. Its upper end is set by the negative ε₁, and just beyond it ε is −2.8 + 2.8i across c.", "The remaining notes are on the crystal's structure and ground state.", "Another structure of this formula, one from OQMD in space group I4/m, lies 54 meV per atom below the crystal."]}, "run_times": {"this_property": ["r²SCAN single point with independent-particle optics (10 atoms, 256 k-points, 128-point k-mesh for the optics, 153 bands, k·p interpolation between the k-points): 1.7 min on 4 vCPUs (Intel Xeon)."]}}